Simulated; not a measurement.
{"formula": "Cs3BiF7", "space_group": "Cm", "property": "effective masses", "method": {"name": "r²SCAN without spin–orbit coupling or phonons, as the bare bands' conductivity masses, averaged over each edge's carriers at 300 K", "program": "The DFT code and BoltzTraP2 26.3.1"}, "notes": ["A carrier's mass is the harmonic mean over directions.", "The distance to the next band is the least at one k-point, among the states within 0.1 eV of the edge.", "The moments are held in their order, which a real crystal may have lost at 300 K. Another order, even of nearly the same energy, can halve or double a heavy mass.", "Values are capped at 50 mₑ. A heavier mass is only rough, and the interpolation's noise can make it far too light.", "The remaining notes are on the crystal's structure and ground state.", "r²SCAN can choose the wrong magnetic order, or give one to a crystal that really has none."], "caution": "Some of these results are doubtful; see the notes after them.", "values": {"electron_mass_mₑ": 9.7, "electron_masses_by_direction_mₑ": {"along a": 4.2, "along b": 16, "normal to the ab plane": "over 50"}, "electron_density_of_states_mass_mₑ": 6.3, "effective_density_of_conduction_states_at_300_K_per_cm3": 4e+20, "distance_to_the_next_conduction_band_of_its_spin_eV": 4.91, "hole_mass_mₑ": 14, "hole_masses_by_direction_mₑ": {"along a": 6.0, "along b": 28, "normal to the ab plane": "over 50"}, "hole_density_of_states_mass_mₑ": 13, "effective_density_of_valence_states_at_300_K_per_cm3": 1.2e+21, "distance_to_the_next_valence_band_of_its_spin_eV": 1.5}, "structure": {"cell": {"a": 9.864, "b": 9.193, "c": 7.371, "beta": 130.12}, "sites": [["Cs", "2a", 0, 0, 0], ["Cs", "4b", 0.0119, 0.2637, 0.5594], ["Bi", "2a", 0.5486, 0, 0.1063], ["F", "2a", 0.3721, 0, 0.1883], ["F", "2a", 0.7052, 0, 0.9945], ["F", "2a", 0.8128, 0, 0.4815], ["F", "4b", 0.112, 0.2754, 0.2493], ["F", "4b", 0.3715, 0.1457, 0.8062]], "relaxed_in": "r²SCAN", "starting_structure": "a calculated one from the Alexandria database"}, "ground_state": {"method": "r²SCAN", "program": "dft", "energy_above_hull_meV_per_atom": 42, "magnetic_order": "antiferromagnetic"}, "notes_on_the_results": {"notes": ["Electrons: 4.16 mₑ along a, 15.9 along b and 170 normal to the ab plane, with a harmonic mean of 9.70. Their density-of-states mass, with all bands and valleys, is 6.29 mₑ. At the edge's own wavevector, the next band of its spin lies 5.20 eV higher. Among the states within 0.1 eV of the edge, that vertical distance falls to about 4.91 eV.", "Holes: 6.02 mₑ along a, 28.3 along b and 140 normal to the ab plane, with a harmonic mean of 14.4. Their density-of-states mass, with all bands and valleys, is 12.9 mₑ. At the edge's own wavevector, the next band of its spin lies 1.60 eV lower. Among the states within 0.1 eV of the edge, that vertical distance falls to about 1.50 eV.", "The gap of these bands, 0.52 eV, is well under HSE06's, 1.38, so their edges may be other states than the real ones, or have other shapes.", "The magnetic cell is twice as large as the crystal's primitive cell. That folds the bands, so the next band can be the same one, brought from another wavevector.", "The remaining notes are on the crystal's structure and ground state.", "Each spin is spread over several atoms or lies between them. The spin density's absolute value adds up to 1.11 μB per formula unit, and the moments within atomic spheres, without their signs, to 0.88. The state that counts as parallel spins has a net moment of 1.00 μB per formula unit.", "Where a spin is spread over several atoms, as here, the gap in r²SCAN was typically about half of HSE06's in our tests.", "By the formula's charges, its Bi has a partly filled s shell, so in the real crystal those ions may split into two valences, and have no moments. In our tests the lowest forms of BaBiO₃, SrBiO₃ and BiO₂ had two Bi sites and no moments.", "Another opposed order of its spins, which wasn't relaxed, may lie as low, and would have somewhat different moments and bands."], "on_the_method": {"known_error": "We have no test on magnets or on bands as narrow as its electrons' and holes', whose masses depend strongly on the functional, and whose real carriers often hop as small polarons."}}, "run_times": {"this_property": ["r²SCAN single point with band energies (22 atoms, 96 k-points, bands at 33 k-points, spin-polarised): 3.4 min on 4 vCPUs (Intel Xeon).", "r²SCAN single point with band energies, 3 runs (22 atoms, 96 k-points, spin-polarised): from 2.8 min (bands at 200 k-points) to 3.7 min (bands at 320 k-points) on 16 vCPUs (Intel Xeon), summing to 9.5 min.", "BoltzTraP2, band interpolation and Boltzmann transport (22 atoms, 4 bands, 193 irreducible k-points): 2 s on 4 vCPUs (AMD EPYC).", "Together these used 2.8 vCPU-hours."]}}